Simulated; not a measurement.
{"formula": "Pu3Pd4", "space_group": "R-3", "property": "plasma frequency and Fermi velocity", "method": {"name": "r²SCAN", "program": "The DFT code and BoltzTraP2 26.3.1", "known_error": "In our tests on 28 metals, its plasma frequencies missed the measured ones by 13% in the median and were mostly too high, most of all in the magnets Fe and FeSn, at 1.7 and 2.6 times the measured."}, "notes": ["BoltzTraP2 interpolated the bands from 402 irreducible k-points. The sums over the Fermi surface are at 300 K, without spin–orbit coupling. The plasma frequency is Drude's, unscreened. All electrons are taken to have one mean free path λ, which isn't calculated. Correlations that make electrons heavier are left out.", "In reality an actinide's 5f bands are much changed by spin–orbit coupling and by correlation, which are left out, so these figures are only a rough guide wherever those bands reach the Fermi level.", "These are the figures of the magnetic order that is given, and can change much with that order.", "The remaining notes are on the crystal's structure and ground state.", "A partly filled 5f shell has several states in r²SCAN, and a calculation can end in one that is up to 0.1 eV per atom above the lowest, with another gap and another ranking of the magnetic orders. In our tests, r²SCAN's volumes for metals with moments on plutonium ran from 6% too small to 10% too large.", "The ground state's moments on plutonium are the spins alone, without the orbital moments that spin–orbit coupling brings. The real moments on plutonium, and their order, may be quite different, and in many such metals they vanish.", "DFT can miss strong correlation in the 5f bands of plutonium, so the real states at the Fermi level may be quite different.", "r²SCAN can give a metal moments that are too large, or that the real one lacks, and can choose the wrong order."], "caution": "The crystal's structure or ground state is in some doubt; see the notes after the results.", "structure": {"cell": {"a": 13.501, "c": 5.729}, "sites": [["Pu", "18f", 0.0461, 0.2117, 0.241], ["Pd", "3a", 0, 0, 0], ["Pd", "3b", 0, 0, 0.5], ["Pd", "18f", 0.056, 0.2748, 0.7261]], "relaxed_in": "r²SCAN", "starting_structure": "a measured one from the Crystallography Open Database"}, "values": {"plasma_frequency_eV": 2.17, "rms_fermi_velocity_1e5_m_per_s": 2.28, "resistivity_times_mean_free_path_1e-16_ohm_m2": 30.6, "lowest_plasma_frequency_eV": 1.87, "highest_plasma_frequency_eV": 2.68, "resistivity_times_mean_free_path_along_best_axis_1e-16_ohm_m2": 22.7, "resistivity_times_mean_free_path_along_worst_axis_1e-16_ohm_m2": 36.9, "spin_polarisation_of_current_percent": -45}, "ground_state": {"method": "r²SCAN", "program": "dft", "energy_above_hull_meV_per_atom": 4, "magnetic_order": "ferromagnetic", "kind_of_order_is_decided_in_this_method": false}, "notes_on_the_results": {"notes": ["The plasma frequency is 1.87 eV in the ab plane and 2.68 along c, with a root mean square of 2.17.", "The resistivity times λ is 36.9 × 10⁻¹⁶ Ω m² in the ab plane and 22.7 along c, with a harmonic mean of 30.6.", "The mean plasma frequency is 1.14 eV for the majority spin and 1.85 eV for the minority spin, which add in squares. In these sums the two spins have 0.60 and 0.15 states per eV and atom, with root-mean-square velocities of 1.33 and 4.39 × 10⁵ m/s. With one relaxation time, the current's spin polarisation is 45%, in favour of the minority spin.", "The remaining notes are on the crystal's structure and ground state.", "The magnetic order is undecided, since the lowest states are too close to rank with confidence."]}, "run_times": {"this_property": ["r²SCAN single point with band energies, 8 runs (14 atoms, 320 k-points, spin-polarised): from 5.1 min to 8.8 min (both of those: bands at 160 k-points) on 32 vCPUs (AMD EPYC), summing to 58 min.", "BoltzTraP2, band interpolation and Boltzmann transport, 3 runs (14 atoms, 25 bands): from 6 s (402 irreducible k-points) to 8 s (58 irreducible k-points) on 4 vCPUs (AMD EPYC), summing to 21 s.", "Together these used 31 vCPU-hours."]}}